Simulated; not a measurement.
{"formula": "MnAuTe2", "space_group": "P2_1/m", "property": "altermagnetism and spin splitting", "method": {"name": "r²SCAN+rVV10", "program": "dft", "known_error": "Its classing of a given order agreed with a second analysis for all 137 antiferromagnets in our tests, so it is as sure as the calculated order and structure."}, "notes": ["The values leave out spin–orbit coupling.", "The remaining notes are on the crystal's structure and ground state.", "r²SCAN+rVV10 can give a metal moments that are too large, or that the real one lacks, and can choose the wrong order."], "values": {"is_altermagnet": false, "largest_spin_moment_within_a_sphere_μB": 4.03}, "structure": {"cell": {"a": 6.873, "b": 4.008, "c": 8.56, "beta": 108.59}, "sites": [["Mn", "2e", 0.2441, 0.25, 0.0096], ["Au", "2e", 0.8334, 0.25, 0.495], ["Te", "2e", 0.6628, 0.25, 0.1779], ["Te", "2e", 0.8467, 0.25, 0.8019]], "relaxed_in": "r²SCAN+rVV10", "starting_structure": "a calculated one from the Alexandria database"}, "ground_state": {"method": "r²SCAN+rVV10", "program": "dft", "energy_above_hull_meV_per_atom": 108, "magnetic_order": "antiferromagnetic"}, "notes_on_the_results": {"notes": ["In the calculated order, spins are parallel out to 8.02 Å, and opposed in all of the Mn–Mn pairs at 8.25 Å and in all at 8.53 Å. The real crystal's pattern can be another.", "It isn't an altermagnet, since a translation takes one spin's atoms to the other's, which makes the two spins' bands the same at every k-point. None of the orders that were searched is one."]}}